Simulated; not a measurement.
{"formula": "Zr4NbAl3", "space_group": "P4/mmm", "property": "optical response and colour of a metal", "method": {"name": "r²SCAN", "program": "dft", "known_error": "In our tests on 21 metals, its reflectance near 633 nm missed the measured one by 4 percentage points in the median, but by 19 to 28 in copper, TiN and AuAl₂, and in an earlier test by 38 in VN."}, "notes": ["The spectrum is that of independent particles, without local fields or spin–orbit coupling. The free electrons' damping isn't calculated, but taken as 0.1 eV. The transitions between bands are smeared by 0.1 eV, and their lifetimes, which would smooth peaks and dips, are left out.", "A reflectance is a flat surface's at normal incidence, and the colour is that of its mirror reflection in daylight. They and ε are means over polarisations. The film is free-standing and has that mean ε, and the sunlight is AM1.5G. The sphere is far smaller than the wavelength, and a value for a range is a mean over photon energy.", "The lowest plasmon is taken as the first energy at which ε₁ rises through zero with an ε₂ under 2, or under 5 if that zero is sharp. The strongest peak of energy loss can lie far higher. Over 8 eV ε₁ often grazes zero, so the plasmon can be many eV wide, and another zero could have counted. Its energy hasn't been tested against measurement."], "structure": {"cell": {"a": 4.56, "c": 7.527}, "sites": [["Zr", "4i", 0, 0.5, 0.2467], ["Nb", "1a", 0, 0, 0], ["Al", "1b", 0, 0, 0.5], ["Al", "1c", 0.5, 0.5, 0], ["Al", "1d", 0.5, 0.5, 0.5]], "relaxed_in": "r²SCAN", "starting_structure": "a calculated one from the Alexandria database"}, "values": {"unscreened_plasma_energy_of_free_electrons_eV": 2.41, "least_unscreened_plasma_energy_over_polarisations_eV": 1.67, "polarisation_of_plasmon_and_onset": "across c", "lowest_plasmon_eV": 16.48, "interband_onset_eV": null, "reflectance_percent": {"450 nm": 56, "550 nm": 61, "633 nm": 58, "650 nm": 59}, "permittivity_at_633_nm": {"ε1": 2.7, "ε2": 29}, "interband_ε2": {"0.5 eV": 56, "0.75 eV": 35, "1 eV": 36, "1.25 eV": 40, "1.5 eV": 40, "2 eV": 29, "3 eV": 18, "5 eV": 8.1}, "colour_CIELAB": {"L*": 82, "a*": -3, "b*": 3, "C*": 4}, "sunlight_absorbed_by_an_opaque_piece_percent": 40, "daylight_through_a_10_nm_film_percent": 15, "width_of_hyperbolic_range_eV": 0.0, "absorption_of_a_small_sphere_in_water_um2_per_um3": {"400 to 700 nm": 12, "700 to 1350 nm": 3.3}, "mean_interband_ε2_from_800_to_2500_nm": 39}, "ground_state": {"method": "r²SCAN", "program": "dft", "energy_above_hull_meV_per_atom": 84, "magnetic_order": "none"}, "notes_on_the_results": {"notes": ["The free electrons' plasma energy is 2.41 eV (2.7 across c and 1.7 along c). The plasmon is given for light polarised across c, where the crystal conducts best. That polarisation's ε₁ first rises through zero at 0.59 eV, but with an ε₂ of 47 that is too damped to count as a plasmon. The lowest zero that is sharp, or has little loss, is the plasmon at 16.48 eV.", "For light polarised across c, the ε₂ of the transitions between bands is already over 1 at 0.3 eV, the lowest energy that is looked at, so no onset is given. A clear window, in which it stays under 1 just above the plasmon, is looked for only where the plasmon lies under 5 eV.", "The absorption of a small sphere of it in water has no strong, clear peak between 0.5 and 5 eV, but rises to 65 μm² per μm³ by 5 eV. The sphere's plasmon needs ε₁ near −3.5 and a small ε₂.", "From 0.3 eV, the lowest energy that is looked at, to 0.58 eV, ε₁ is negative for one polarisation and positive for another, and that is the widest of several such stretches. But to count as hyperbolic it has to be larger in size than ε₂ in both, and no such range is 0.05 eV wide. Within that stretch it comes nearest at 0.44 eV, where ε is −11 + 75i across c and 13 + 71i along c.", "The remaining notes are on the crystal's structure and ground state.", "Another structure of this formula, one built by analogy with a form of Zr₄NbGa₃, in space group I4/mcm, lies 64 meV per atom below the crystal."]}, "run_times": {"this_property": ["r²SCAN single point with independent-particle optics (8 atoms, 384 k-points, 192-point k-mesh for the optics, 107 bands, k·p interpolation between the k-points): 70 s on 4 vCPUs (Intel Xeon)."]}}